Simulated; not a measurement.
{"formula": "V2ZnAl", "space_group": "P4/mmm", "property": "magnetic moments under pressure", "method": {"name": "r²SCAN, from cells of slightly less and more volume with the shape and atoms relaxed, at 0 K", "program": "dft", "known_error": "In our tests of r²SCAN on three strongly magnetic metals, the net moment's fall with pressure was within 12% of the measured one in two of them, but three times too small in YFe₂, and in 29 crystals whose d ln m/d ln V was 1 or more, another meta-GGA found no magnetic order in half, and typically differed by a factor of two in the rest."}, "notes": ["r²SCAN can give V, Cr or Mn moments that are too large, or that the real metal lacks, and may then make it far too soft. In one test, on ten metals in which a third or more of the atoms were of those elements and had at least 1 μB, three bulk moduli were 24 to 43% below the measured ones, and the rest within 18%.", "The remaining notes are on the crystal's structure and ground state.", "r²SCAN can give a metal moments that are too large, or that the real one lacks, and can choose the wrong order.", "r²SCAN's large moments on V made several metals' volumes over 5% too large in our tests."], "caution": "Some of these results are doubtful; see the notes after them.", "values": {"log_moment_slope_with_log_volume": 1.85, "hydrostatic_bulk_modulus_GPa": 117}, "structure": {"cell": {"a": 2.666, "c": 8.027}, "sites": [["V", "2g", 0, 0, 0.2525], ["Zn", "1c", 0.5, 0.5, 0], ["Al", "1d", 0.5, 0.5, 0.5]], "relaxed_in": "r²SCAN", "starting_structure": "a calculated one from the Alexandria database"}, "ground_state": {"method": "r²SCAN", "program": "dft", "energy_above_hull_meV_per_atom": 0, "magnetic_order": "antiferromagnetic"}, "notes_on_the_results": {"notes": ["With 2% less and more volume (steps of 0.02 in ln V), and the shape and atoms relaxed, in the same magnetic order, the pressure changes by +2.44 and −2.23 GPa, which is a bulk modulus of 117 GPa. Each 1% of volume changes a by 0.37% and c by 0.27%.", "The integral of the spin density's size, which is 1.02 μB per atom, changes by −3.75% when squeezed and by +3.66% when stretched, so d ln m/d ln V is 1.85.", "In this method a strain lowers the structure's energy, so it is mechanically unstable, and these results are for it with its symmetry kept."]}, "run_times": {"this_property": ["r²SCAN relaxation in a fixed cell, 5 runs (8 atoms, 768 k-points, spin-polarised): from 7 s (3 steps) to 14 s (1 step) on 16 vCPUs, summing to 52 s."]}}